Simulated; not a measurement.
{"formula": "Gd5Ru2", "space_group": "C2/c", "property": "Mössbauer parameters", "of": {"nucleus": "99Ru"}, "method": {"name": "r²SCAN", "program": "dft", "known_error": "In our tests its isomer shifts missed 11 measured ones by 0.06 mm/s on average, of a range of 1.9."}, "notes": ["The parameters are for atoms at rest. Velocities are for the γ ray of 89.4 keV. The coupling is eQVzz, for the excited level's tabulated quadrupole moment Q of +231 mb (Stone, IAEA, INDC(NDS)-0833, 2021).", "The hyperfine field rests on the calculated magnetic order, leaves out its orbital and dipolar parts, which can be as large, and isn't given as a value. In our tests on two oxides, with parallel spins, it was 0.9 and 2.9 times the measured one.", "The isomer shift is against Ru metal, from the density at the nucleus by a straight line that is fitted to the measured shifts of 11 sites. Four of those are complex ions, which we calculated in salts of our own choice. We haven't compared this nucleus's calculated couplings with measured ones.", "Spin–orbit coupling is left out, which can move the gradients at and beside Gd. In our tests it moved some heavy elements' by next to nothing, and Bi's in Bi₂Se₃ by over half.", "The gradients are those of the magnetic state, whose order, uneven filling of the orbitals or slight distortion can give a site a gradient or an asymmetry that the structure's symmetry forbids.", "Where the asymmetry is near 1, the signs and Vzz's axis say little.", "The remaining notes are on the crystal's structure and ground state.", "r²SCAN can give a metal moments that are too large, or that the real one lacks, and can choose the wrong order."], "caution": "The crystal's structure or ground state is in some doubt; see the notes after the results.", "structure": {"cell": {"a": 16.092, "b": 6.441, "c": 7.232, "beta": 96.32}, "sites": [["Gd", "4e", 0, 0.0716, 0.25], ["Gd", "8f", 0.0922, 0.3917, 0.9128], ["Gd", "8f", 0.216, 0.0732, 0.3194], ["Ru", "8f", 0.1121, 0.2159, 0.5785]], "relaxed_in": "r²SCAN", "starting_structure": "a calculated one from the Open Quantum Materials Database"}, "values": {"sites": {"Ru": {"isomer_shift_mm_per_s": 0.28, "quadrupole_coupling_mm_per_s": 0.42, "Vzz_1e21_V_per_m2": 5.41, "asymmetry": 0.94, "Vzz_axis": "at 13° to its shortest bond (to Gd)", "contact_hyperfine_field_T": null}}}, "ground_state": {"method": "r²SCAN", "program": "dft", "energy_above_hull_meV_per_atom": 0, "magnetic_order": "ferromagnetic", "kind_of_order_is_decided_in_this_method": false}, "notes_on_the_results": {"notes": ["At Ru the calculation gives a contact hyperfine field of −22.3 T, counted as positive along the crystal's net spin moment.", "By Löwdin's projections, Ru's d orbitals hold 7.57 electrons, and dxy + dx²−y² − (dxz + dyz)/2 − dz² is −0.02, with z along the axis of Vzz. These counts move charge from anions to cations, so they compare only between sites with like neighbours, and to about 0.03 electron. A positive imbalance makes Vzz more positive, but uneven p orbitals, which aren't counted, often outweigh it.", "The remaining notes are on the crystal's structure and ground state.", "The magnetic order is undecided, since the lowest states are too close to rank with confidence."]}, "run_times": {"this_property": ["r²SCAN single point with electric field gradients, 2 runs (14 atoms, spin-polarised): 95 s (240 k-points) and 3.7 min (540 k-points) on 16 vCPUs (AMD EPYC).", "r²SCAN single point (14 atoms, 240 k-points, spin-polarised): 1.7 min on 16 vCPUs (AMD EPYC).", "Together these used 1.9 vCPU-hours."]}}